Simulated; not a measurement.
{"formula": "ZnS", "space_group": "F-43m", "property": "phonon spectrum", "method": {"name": "harmonic phonons by finite displacements in r²SCAN", "program": "The DFT code for the forces and phonopy 4.13 for the interpolation, with our own scripts for the force constants and sums", "known_error": "In our tests of r²SCAN on insulators without moments, the highest optical frequency at Γ, without any longitudinal shift, was typically 1.3% from the measured one (91 crystals) and the entropy at 298 K 1.2% (62), with nine in ten within about 6 and 4%, but one soft polar mode was 30% too low."}, "notes": ["The force constants are from frozen waves at 19 distinct wavevectors, on a superlattice that is at least 21 Å across.", "The LO–TO splitting is from Born charges and ε∞ found by perturbation theory with r²SCAN.", "The optical frequencies at Γ are without the shift of the longitudinal modes.", "The sums over the modes are given whether or not the crystal survives to each temperature, and leave out anharmonicity and thermal expansion.", "An instability between the calculated wavevectors could be missed, as could a weak one to a uniform strain.", "The Debye temperature is that of a Debye spectrum with the same mean frequency, and can lie far from the usual one, which rests on the sound waves.", "The dispersion's lines are in the reciprocal axes of the conventional cell, and run from Γ up to the wave that doubles the primitive cell. A point with * is interpolated, which is least sure for the lowest branches, and can make a real mode imaginary. At ζ = 0 the longitudinal modes have their shift for that direction.", "The remaining notes are on the crystal's structure and ground state.", "The gap in r²SCAN is typically 20 to 30% too narrow, by our tests."], "values": {"has_imaginary_modes": false, "highest_frequency_cm-1": 342, "optical_frequencies_at_gamma_cm-1": [273, 273, 273], "highest_longitudinal_frequency_at_gamma_cm-1": 342, "frequencies_at_zone_boundary_cm-1": {"L": [72, 72, 197, 288, 288, 338], "X": [93, 93, 212, 309, 309, 327]}, "dispersion_cm-1": {"(ζ, 0, 0)": {"ζ = 0": [0, 0, 0, 273, 273, 342], "ζ = 1/4": [49, 49, 77, 279, 279, 341], "ζ = 1/2": [79, 79, 145, 292, 292, 337], "ζ = 3/4": [91, 91, 193, 304, 304, 331], "ζ = 1": [93, 93, 212, 309, 309, 327]}, "(ζ, ζ, 0)": {"ζ = 0": [0, 0, 0, 273, 273, 342], "ζ = 1/4": [47, 69, 112, 277, 285, 340], "ζ = 1/2": [79, 111, 172, 289, 306, 337], "ζ = 3/4": [92, 118, 197, 303, 309, 336], "ζ = 1": [93, 93, 212, 309, 309, 327]}, "(ζ, ζ, ζ)": {"ζ = 0": [0, 0, 0, 273, 273, 342], "ζ = 1/8*": [34, 34, 78, 276, 276, 342], "ζ = 1/4": [58, 58, 142, 281, 281, 339], "ζ = 3/8*": [69, 69, 182, 287, 287, 337], "ζ = 1/2": [72, 72, 197, 288, 288, 338]}}, "density_of_states": {"bin_width_cm-1": 20, "percent_of_modes": [0, 0, 2, 7, 15, 9, 1, 2, 4, 9, 1, 0, 0, 1, 16, 16, 16, 1]}, "mean_frequency_cm-1": 214, "mean_frequency_by_element_cm-1": {"Zn": 151, "S": 278}, "debye_temperature_of_the_mean_frequency_K": 411, "widest_gap_cm-1": 61, "branch_groups": [{"branches": 3, "range_cm-1": [0, 212], "kinetic_energy_percent": {"Zn": 84, "S": 16}}, {"branches": 2, "range_cm-1": [273, 313], "kinetic_energy_percent": {"S": 82, "Zn": 18}}, {"branches": 1, "range_cm-1": [327, 342], "kinetic_energy_percent": {"S": 88, "Zn": 12}}], "zero_point_energy_meV_per_atom": 39.9, "vibrational_free_energy_meV_per_atom": {"50 K": 39, "100 K": 36, "200 K": 21, "298 K": -5, "600 K": -124, "1000 K": -342}, "vibrational_entropy_J_per_K_mol_atoms": {"50 K": 2.9, "100 K": 9.1, "200 K": 20.6, "298 K": 29.2, "600 K": 45.6, "1000 K": 58.2}, "isochoric_heat_capacity_J_per_K_mol_atoms": {"50 K": 5.8, "100 K": 12.7, "200 K": 20.0, "298 K": 22.5, "600 K": 24.3, "1000 K": 24.7}, "isochoric_specific_heat_at_298_K_J_per_g_K": 0.461, "mean_on_site_force_constant_N_per_m": {"Zn": 112, "S": 158}, "rms_displacement_along_one_axis_at_298_K_Å": {"Zn": 0.102, "S": 0.089}, "rms_displacement_along_one_axis_at_0_K_Å": {"Zn": 0.047, "S": 0.049}}, "measured": ["The measured heat capacity is 22.88 J/(K·mol of atoms), at 298 K (assessed by Robie and Hemingway, U.S. Geological Survey Bulletin 2131, 1995).", "The measured standard entropy is 29.35 J/(K·mol of atoms), at 298 K (assessed by Robie and Hemingway, U.S. Geological Survey Bulletin 2131, 1995).", "The measured highest Raman-active phonon that isn't an LO mode is 278 cm⁻¹, at 16 K, by Raman scattering (Serrano et al., Physical Review B, 2004).", "A measured heat capacity is at constant pressure, and so tends to lie above one at constant volume. It also includes any share of the spins and of the conduction electrons.", "A measured entropy includes any share of the spins and of the conduction electrons, and what expansion adds, which a value at a fixed volume leaves out.", "A measured frequency includes anharmonicity, which a harmonic one leaves out, and a mode that the measurement doesn't see can lie higher.", "Measured: Debye temperature 339 K (zincblende, calorimetric, low-temperature limit).", "Measured: Debye temperature 310 K (sphalerite).", "Measured: Debye temperature 315 K (cubic, 300 K).", "Measured: heat capacity 11 cal/(mol K) (sphalerite, 298 K).", "Measured: heat capacity 46.02 J/(mol K) (sphalerite, 298 K).", "Measured: heat capacity 46 J/(mol K) (sphalerite).", "Measured: highest zone-centre phonon 277 cm⁻¹ (Raman scattering at room temperature).", "Measured: highest zone-centre phonon 276.9 cm⁻¹ (inelastic neutron scattering at room temperature).", "Measured: standard entropy 57.7 J/(mol K) (sphalerite, 298.15 K).", "Measured: standard entropy 29 J/(K·mol of atoms) (cubic (α)).", "Measured: standard entropy 57.7 J/(mol K) (cubic, 298 K).", "Measured: zone-centre LO phonon 352 cm⁻¹ (β).", "Measured: zone-centre LO phonon 352 cm⁻¹ (zincblende, 298 K).", "Measured: zone-centre LO phonon 350 cm⁻¹ (sphalerite, 298 K, natural grains in sulfide ore, Raman)."], "structure": {"cell": {"a": 5.39}, "sites": [["Zn", "4a", 0, 0, 0], ["S", "4c", 0.25, 0.25, 0.25]], "relaxed_in": "r²SCAN", "starting_structure": "a measured one from the Crystallography Open Database"}, "ground_state": {"method": "r²SCAN", "program": "dft", "energy_above_hull_meV_per_atom": 0, "magnetic_order": "none"}, "notes_on_the_results": {"notes": ["The zone's boundary is listed only where a wave doubles the cell. The softest mode there has 76% of its kinetic energy on Zn and 24% on S, and moves the atoms mostly across the wavevector. Zn moves furthest."]}, "run_times": {"this_property": ["r²SCAN single point, 16 runs: from 4 s (2 atoms, 8×8×8 k-mesh) to 23 s (8 atoms, 128 k-points) on 4 vCPUs, summing to 3.9 min.", "r²SCAN single point, 28 runs (16 atoms, 64 k-points): 16 to 26 s each on 16 vCPUs, summing to 9.5 min.", "r²SCAN DFPT permittivity and Born charges with their ground state (2 atoms, 7×7×7 k-mesh, 8×8×8 k-mesh for the field's response in a reduced basis): 44 s on 4 vCPUs (Intel Xeon).", "phonopy, phonon spectrum and thermal properties from given force constants (2 atoms): 3 s on 4 vCPUs (Intel Xeon).", "phonopy, phonon density of states from given force constants (2 atoms): 3 s on 4 vCPUs (Intel Xeon).", "phonopy, phonon dispersion from given force constants (2 atoms): 4 s on 4 vCPUs (Intel Xeon).", "Together these used 2.8 vCPU-hours."]}}